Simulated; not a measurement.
{"formula": "Ti2Rh2BiSb", "space_group": "Pm", "property": "band gap under pressure", "method": {"name": "r²SCAN, from cells of slightly less and more volume with the shape and atoms relaxed, at 0 K", "program": "dft", "known_error": "In our tests of r²SCAN on nine mostly stiff crystals without moments, the gap's dE/d ln V was on average 1.0 eV from the measured one and its dE/dP 7 meV per GPa, though a soft crystal's error per GPa can be many times that."}, "notes": ["The slopes leave out spin–orbit coupling, which can change them."], "caution": "Some of these results are doubtful; see the notes after them.", "values": {"gap_slope_with_pressure_meV_per_GPa": 5.0, "gap_slope_with_log_volume_eV": -0.73, "least_direct_gap_slope_with_log_volume_eV": -0.77, "hydrostatic_bulk_modulus_GPa": 145}, "structure": {"cell": {"a": 10.682, "b": 4.357, "c": 10.698, "beta": 109.5}, "sites": [["Ti", "1a", 0, 0, 0], ["Ti", "1a", 0.2458, 0, 0.7508], ["Ti", "1a", 0.4971, 0, 0.5032], ["Ti", "1a", 0.7474, 0, 0.2573], ["Ti", "1b", 0.1227, 0.5, 0.383], ["Ti", "1b", 0.3723, 0.5, 0.1274], ["Ti", "1b", 0.6205, 0.5, 0.8758], ["Ti", "1b", 0.8745, 0.5, 0.6264], ["Rh", "1a", 0.0021, 0, 0.7515], ["Rh", "1a", 0.2455, 0, 0.5073], ["Rh", "1a", 0.5026, 0, 0.2581], ["Rh", "1a", 0.747, 0, 0.002], ["Rh", "1b", 0.1241, 0.5, 0.1217], ["Rh", "1b", 0.368, 0.5, 0.8728], ["Rh", "1b", 0.6168, 0.5, 0.623], ["Rh", "1b", 0.8732, 0.5, 0.3848], ["Bi", "1a", 0.2477, 0, 0.2547], ["Bi", "1a", 0.4964, 0, 0.0033], ["Bi", "1a", 0.7483, 0, 0.7514], ["Bi", "1b", 0.8741, 0.5, 0.1305], ["Sb", "1a", 0.9971, 0, 0.5032], ["Sb", "1b", 0.1224, 0.5, 0.8755], ["Sb", "1b", 0.3715, 0.5, 0.6273], ["Sb", "1b", 0.6227, 0.5, 0.3788]], "relaxed_in": "r²SCAN", "starting_structure": "a calculated one from the Open Quantum Materials Database"}, "ground_state": {"method": "r²SCAN", "program": "dft", "energy_above_hull_meV_per_atom": 1, "band_gap_eV": 0.91, "band_gap_with_spin_orbit_eV": 0.86, "magnetic_order": "none"}, "notes_on_the_results": {"notes": ["With 2% less and more volume (steps of 0.02 in ln V), and the shape and atoms relaxed, the pressure changes by +3.04 and −2.77 GPa, which is a bulk modulus of 145 GPa. Each 1% of volume changes a by 0.34%, b by 0.32% and c by 0.34%, and the angles too.", "The r²SCAN gap changes by +15 meV when squeezed and by −15 meV when stretched, so dE/d ln V is −0.73 eV and dE/dP is 5.0 meV per GPa.", "The least direct gap changes by +15 meV when squeezed and by −15 meV when stretched, so its dE/d ln V is −0.77 eV and its dE/dP is 5.3 meV per GPa.", "A slope of under 1 eV in the volume is within the method's error, so even its sign is unsure.", "The remaining notes are on the crystal's structure and ground state.", "The ground state's band edges weren't searched for again with spin–orbit coupling, so its gap with that may be too wide.", "Without spin–orbit coupling, a narrow gap in r²SCAN of a compound of Sb, Te, Hg or Tl can be too wide as well as too narrow."]}, "run_times": {"this_property": ["r²SCAN relaxation in a fixed cell, 7 runs (24 atoms, 84 k-points): from 37 s (3 steps) to 2.6 min (4 steps) on 16 vCPUs, summing to 12 min.", "r²SCAN single point with band energies, 3 runs (24 atoms, 48 k-points): from 22 s (bands at 32 k-points) to 38 s (bands at 36 k-points) on 16 vCPUs, summing to 98 s.", "Together these used 3.6 vCPU-hours."]}}